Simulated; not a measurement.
{"formula": "Mg3HgSe4", "space_group": "P-43m", "property": "point defect", "of": {"defect": "Mg vacancy"}, "method": {"name": "r²SCAN+rVV10 supercell at one k-point, searched from several starting structures in PBEsol, corrected for its size, and set against HSE06's band edges", "program": "VASP 6.6.1, with our DFT code for the band edges and the permittivity, and pydefect 0.10.1 for the correction", "known_error": "This sort of defect wasn't checked systematically, but donors' levels deeper than 0.1 eV were 0.4 eV from measured ones on average, and anion vacancies' 0.6 eV, and localised holes were up to 0.8 eV too deep; formation energies were 0.5 eV off for Schottky and Frenkel pairs, nearly all in halides, and a like calculation of neutral oxygen vacancies was 0.8 eV off."}, "notes": ["Charges from +4 to −2 were calculated, in a supercell of 48 atoms whose images lie 10.4 Å apart. There, at one mean-value k-point, away from Γ, VASP relaxed 41 defect structures with PBEsol, and then, with r²SCAN+rVV10, the best at each charge that the defect held. A relaxation stops, often at its first step in the second functional, once it is predicted to gain under 4 meV more in the first or 8 meV in the second, and that gain is counted. One that runs out of steps may have up to 50 meV left. The size correction (after Kumagai and Oba) uses a static permittivity of 9.2.", "The remaining notes are on the crystal's structure and ground state.", "The gap in r²SCAN+rVV10 is typically 20 to 30% too narrow, by our tests.", "With spin–orbit coupling a gap in r²SCAN+rVV10 is usually too narrow, so it needn't be nearer the real one than the gap without."], "caution": "Some of these results are doubtful; see the notes after them.", "structure": {"cell": {"a": 5.979}, "sites": [["Mg", "3c", 0, 0.5, 0.5], ["Hg", "1a", 0, 0, 0], ["Se", "4e", 0.2575, 0.2575, 0.2575]], "relaxed_in": "r²SCAN+rVV10", "starting_structure": "a calculated one, made by putting other elements into a structure from the Materials Project or the Crystallography Open Database and relaxing it with the learned potential PET-OMat"}, "values": {"host_band_gap_eV": 2.33, "stable_charges": [3, 2, 0, -1, -2], "transition_levels": [{"charges": "+3/+2", "above_valence_band_eV": 0.17, "below_conduction_band_eV": 2.16}, {"charges": "+2/0", "above_valence_band_eV": 0.62, "below_conduction_band_eV": 1.71}, {"charges": "0/-1", "above_valence_band_eV": null, "below_conduction_band_eV": null}, {"charges": "-1/-2", "above_valence_band_eV": 1.49, "below_conduction_band_eV": 0.84, "kind": "hole localised at the defect"}], "formation_energy_with_fermi_level_at_valence_band_top_eV": {"+4": 1.04, "+3": 0.87, "+2": 1.03, "+1": 1.9, "0": 2.27, "-1": 3.07, "-2": 4.56}, "formation_energy_with_fermi_level_in_mid_gap_eV": 1.91, "growth_for_these_energies": {"favours_the_defect": "most", "chemical_potentials_from_elements_at_0_K_eV": {"Mg": -2.88}, "in_equilibrium_with": ["the phases into which the crystal would decompose, in its place", "solid MgSe from the Materials Project", "solid MgSe₂ from the Materials Project"]}, "opposite_growth": {"chemical_potentials_from_elements_at_0_K_eV": {"Mg": -2.44}, "in_equilibrium_with": ["the phases into which the crystal would decompose, in its place", "elemental Hg", "solid HgSe from the Materials Project", "solid MgSe from the Materials Project"], "adds_to_formation_energy_eV": 0.44}, "unpaired_electrons": {"+3": 1, "+2": 0, "0": 0, "-1": 1, "-2": 0}, "capture_of_a_carrier": {"charge_before": 2, "captures": "electron", "zero_phonon_line_eV": 1.46, "relaxation_energy_eV": 1.12, "mean_phonon_energy_meV": 18, "huang_rhys_factor": 61.5, "classical_barrier_to_nonradiative_capture_eV": 0.03, "emission_peak_if_radiative_eV": null, "emission_width_at_300_K_eV": null}}, "ground_state": {"method": "r²SCAN+rVV10", "program": "our DFT code", "energy_above_hull_meV_per_atom": 31, "magnetic_order": "none"}, "notes_on_the_results": {"notes": ["Aligned by the mean electrostatic potential, HSE06's valence-band top lies 0.31 eV below r²SCAN+rVV10's, and its conduction-band bottom 0.19 eV above r²SCAN+rVV10's, whose gap is 1.83 eV with the supercell's settings. These values leave out spin–orbit coupling, which narrows the ground state's gap by 0.12 eV. Unless it is said below, a deep level stays put while those edges move, so its depth changes by that edge's shift.", "The level (+2/0) takes more than one electron at once (negative U), and there the charge +1 lies 0.25 eV higher. The level (0/−1) isn't settled, since if the localised hole comes out too deep, it comes out too near the valence band. The crossing (0/−2) doesn't depend on that, and lies 1.14 eV above the valence-band top. At the level (−1/−2) the hole is localised on a single Se (one with 1 Hg and 2 Mg neighbours). Its energy is taken from the orbital that it empties, in the distorted cell with that orbital filled, since r²SCAN would spread it out, and moves with the valence-band top from r²SCAN to HSE06.", "At a charge of −2, its 4 nearest Se (at first 2.56 Å away) move about 0.15 Å inwards. At a charge of 0, its 4 nearest Se (at first 2.56 Å away) move by 0.2 to 0.6 Å inwards, and two Se have formed a bond of 2.44 Å. At a charge of +2, one Se atom nearby moves 2.3 Å, into the empty site, and then has 2 Se at 2.40 Å. At a charge of +3, with one unpaired electron and 88% of the atoms' spin on four Se, one Se atom nearby moves 2.8 Å, into the empty site, and then has 3 Se at 2.49 to 2.57 Å. At a charge of −1 the defect has the localised hole. 76% of its orbital is on one Se. The Se's 2 bonds to Mg, of 2.52 Å, lengthen by 0.08 Å, and its bond to Hg, of 2.56 Å, lengthens by 0.18 Å. The Se moves 0.47 Å relative to those neighbours.", "At a charge of +4 it or the atoms near it can rearrange, but the best such structure that was found misses being stable by 0.17 eV where it comes nearest: one Se atom nearby moves 2.0 Å towards the site, and then has 2 Se at 2.30 to 2.40 Å, while one other Se atom moves 2.0 Å towards the site, and 4 atoms have between them formed 3 Se–Se bonds of 2.30 to 2.40 Å.", "These energies put the crystal 31 meV per atom above its competing phases of other formulas, so it is taken as level with them, which narrows the chemical potentials' range or fixes them.", "At a charge of +2 the defect can capture an electron from the conduction-band bottom, which frees 1.46 eV. The atoms then move, by 13.0 amu^½ Å in mass-weighted distance, and give 1.12 eV to phonons, so the emission peaks at 0.34 eV. Of that relaxation, 0.12 eV is the correction for the cell's size, mostly for the ions' polarisation beyond it. The motion and its forces are only those within the cell. By the forces that set off that motion, the phonons' mean energy is 18 meV, and so the Huang–Rhys factor is 62. That makes the band 0.34 eV wide at half its height in the cold, and 0.58 eV at 300 K. The two states' parabolas cross 0.03 eV up, which is the classical barrier to capture without light. Any error in HSE06's gap passes into these energies. This capture is at the level (+2/+1), 0.87 eV above the valence-band top and 1.46 eV below the conduction-band bottom. That isn't among the levels above, since the state at a charge of +1 misses being stable by 0.25 eV where it comes nearest. In that state, with one unpaired electron and 85% of the atoms' spin on two Se, one Se atom nearby moves 1.6 Å towards the site, and then has 1 Se at 2.38 Å and 1 Mg at 2.77 Å. Stiff modes rule the phonons' mean energy, so the Huang–Rhys factor is a lower bound. By these energies so much of what the capture frees goes to phonons that it would hardly give light, so its peak and width are only for information. In our tests in GaN, this method's emission peaks were 0.15 to 0.9 eV too low.", "At a charge of +4 and 0 at least one starting structure didn't settle, or rearranged the whole cell, and is left out. At a charge of 0 or above, the vacancy's holes can bond the anions around it in many ways. So further starting structures brought those anions together, or moved one towards the empty site. The most promising new structures, if any, were also relaxed in r²SCAN+rVV10, and count where it finds them clearly lower. A still lower one isn't ruled out. That near the valence-band top, and at so high a charge, (+3/+2) may not lie in the gap at all, given the error of the correction for the cell's size.", "These numbers aren't settled, and are only for information. Counted from the valence-band top, the runs put the level (0/−1) at 0.80 eV.", "With the Fermi level less than 0.05 eV below the conduction-band bottom its energy is below zero, so it would form until it had pushed the Fermi level back.", "The size correction reaches 2.1 eV, so the energy at a charge of +4 is less sure. The level (+3/+2) lies inside r²SCAN's own valence band, and would leave the gap if it moved with that edge to HSE06's. At a charge of +3 it has in effect become Se on Mg's site beside a vacancy of Se. No barrier to that change was calculated, so a plain vacancy may persist, with other levels. Only the nearest neighbours are listed, so longer bonds may be left out.", "Another form of this crystal is 1 meV per atom lower, so this one may be unstable to a distortion that this supercell can't hold."]}, "run_times": {"this_property": ["Our DFT code, r²SCAN single point, 2 runs (8 atoms): 7 s (54 k-points) and 8 s (256 k-points) on 4 vCPUs.", "Our DFT code, r²SCAN single point with band energies, 2 runs (8 atoms, 54 k-points): 6 s (bands at 2 k-points) and 9 s (bands at 19 k-points) on 4 vCPUs.", "Our DFT code, HSE06 single point (8 atoms, 54 k-points): 16 s on 16 vCPUs (AMD EPYC).", "Our DFT code, r²SCAN single point with band energies (8 atoms, 5×5×5 k-mesh, bands at 4 k-points): 8 s on 4 vCPUs (Intel Xeon 6975P-C).", "Our DFT code, r²SCAN DFPT Γ-point phonons, permittivity and Born charges with their ground state (8 atoms, 5×5×5 k-mesh, further k-points of its own for the field's response): 93 s on 4 vCPUs (Intel Xeon 6975P-C).", "pydefect, finite-size charge corrections, 49 runs: 2 to 4 s each on 4 vCPUs, summing to 2.0 min.", "Its runs, timed or not, include those on the perfect crystal, and any on an element, but not those behind its hull of competing phases."]}}